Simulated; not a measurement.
{"formula": "Hg2Zn2O2(SeO4)2·H2O", "space_group": "Pbcm", "property": "relaxed structure and formation energy", "method": {"name": "r²SCAN", "program": "dft", "known_error": "On oxides and halides in our tests, it missed measured formation enthalpies by 0.07 eV per atom and volumes by 1% on average. Its competing phases and elements may have used any of our builds. Put on one zero, their energies agreed within 0.13 meV per atom in nine of ten, but about one magnetic run in fifty ended in another state."}, "notes": ["The values with spin–orbit coupling rest on a further run, with no atom moved. All the others leave it out.", "The hull is built from a list of measured and predicted phases of these elements, in the same method. Most of those were relaxed by a learned potential and then loosely by DFT, which in a few left the potential's cell as it was.", "A label such as Hg1 counts that element's sites, in the structure's order.", "Our list of phases has no other structure of this formula, so none was compared.", "The gap of an oxide of Zn, Cd, In or tetravalent Sn in r²SCAN is often half the real one."], "values": {"formation_energy_eV_per_atom": -0.939, "energy_above_hull_meV_per_atom": 0, "cohesive_energy_eV_per_atom": 3.3, "band_gap_eV": 2.18, "gap_is_direct": true, "least_direct_gap_eV": 2.18, "density_g_per_cm3": 6.06, "volume_Å3_per_atom": 12.51, "magnetic_order": "none", "formation_energy_with_spin_orbit_eV_per_atom": -0.936, "band_gap_with_spin_orbit_eV": 2.17, "least_direct_gap_with_spin_orbit_eV": 2.17, "dimensions_of_bonding": 3, "is_polar": false, "nearest_neighbours_Å": {"H–O": 0.99, "Se–O": 1.64, "Zn–O": 2.02, "Hg–O": 2.04}, "neighbours": {"Hg1": "4 O (1 at 2.04, 1 at 2.06 and 2 at 2.83 Å, the nearest two 179° apart) [HgO₄, with angles of 68, 77, 111 and 179°; 2 more O at 2.99 Å]", "Hg2": "6 O (2 at 2.09 to 2.11 and 4 at 2.60 to 2.73 Å, the nearest two 175° apart)", "Zn": "6 O at 2.02 to 2.22 Å [ZnO₆ octahedron, angles 81 to 102°]", "H": "1 O at 0.99 Å, facing 1 O at 1.67 Å (O–H···O 160°)", "Se": "4 O (2 at 1.64 and 2 at 1.65 Å) [SeO₄ tetrahedron]", "O1": "2 H at 0.99 Å (101° apart) and 2 Zn at 2.22 Å (Zn–O–Zn 126°)", "O2 and O3": "2 Hg at 2.04 to 2.11 Å and 2 Zn at 2.13 to 2.15 Å", "O4": "1 Se at 1.64 Å and 1 Hg at 2.73 Å (Se–O–Hg 130°)", "O5 and O7": "1 Se at 1.65 Å, 1 Zn at 2.02 to 2.03 Å (Se–O–Zn 135 to 136°) and 1 Hg at 2.60 to 2.83 Å", "O6": "1 Se at 1.64 Å and 1 Zn at 2.08 Å (Se–O–Zn 136°)"}, "shortest_distances_of_other_pairs_Å": {"Zn–Zn": 3.19, "Hg–Hg": 3.3, "Hg–Zn": 3.47}, "lowest_mixture_of_other_formulas": [{"formula": "Hg2ZnO2(SeO4)", "space_group": "P-1", "share_of_atoms": 0.526, "formation_energy_eV_per_atom": -0.815, "structure_is_by_analogy": true}, {"formula": "ZnSeO4·H2O", "space_group": "C2/c", "share_of_atoms": 0.474, "formation_energy_eV_per_atom": -1.066, "structure_is_from": "the Materials Project"}], "energy_above_that_mixture_meV_per_atom": -5}, "measured": ["Measured at an unlisted temperature: a = 6.197 Å, b = 11.448 Å and c = 13.363 Å (Weil, Zeitschrift für anorganische und allgemeine Chemie 630, 921, 2004; COD 1536391). The relaxed volume is 0.3% larger. In the measured cell, the relaxed fractional coordinates put every atom but H within 0.05 Å of its measured place, and every H within 0.18 Å. A measured place of H is often rough, above all where it was found with X-rays, which hardly see H and put it too near the atom that it is bonded to.", "Measured: volume 12.47 Å³/atom (diffraction)."], "structure": {"cell": {"a": 6.205, "b": 11.44, "c": 13.397}, "sites": [["Hg", "4d", 0.0284, 0.1731, 0.25], ["Hg", "4d", 0.2931, 0.9225, 0.25], ["Zn", "8e", 0.4746, 0.6707, 0.1311], ["H", "8e", 0.2092, 0.6923, 0.5287], ["Se", "8e", 0.2278, 0.0875, 0.5756], ["O", "4c", 0.6892, 0.25, 0], ["O", "4d", 0.2782, 0.7381, 0.25], ["O", "4d", 0.3342, 0.1035, 0.25], ["O", "8e", 0.0151, 0.6354, 0.5999], ["O", "8e", 0.2423, 0.5478, 0.1177], ["O", "8e", 0.2847, 0.0945, 0.0442], ["O", "8e", 0.4004, 0.1656, 0.6414]], "relaxed_in": "r²SCAN", "before_relaxation": {"source": "a measured one from the Crystallography Open Database", "space_group": "Pbcm", "cell": {"a": 6.197, "b": 11.448, "c": 13.363}, "sites": [["Hg", "4d", 0.0251, 0.1709, 0.25], ["Hg", "4d", 0.2929, 0.9206, 0.25], ["Zn", "8e", 0.4779, 0.6697, 0.1312], ["H", "8e", 0.234, 0.695, 0.523], ["Se", "8e", 0.2268, 0.088, 0.5766], ["O", "4c", 0.691, 0.25, 0], ["O", "4d", 0.2792, 0.7373, 0.25], ["O", "4d", 0.3294, 0.1015, 0.25], ["O", "8e", 0.0145, 0.6338, 0.6014], ["O", "8e", 0.2438, 0.5466, 0.1176], ["O", "8e", 0.2793, 0.0961, 0.0427], ["O", "8e", 0.3976, 0.1654, 0.6418]]}}, "notes_on_the_results": {"notes": ["DFT reaches this structure both by itself and after a learned potential has taken the relaxation's first steps. No distortion of lower symmetry was looked for, except any that an order of spins or orbitals brings, so the crystal may be unstable against one.", "Through its 4 O, Hg1 shares edges with 2 Zn, and corners with 2 Hg (Hg–O–Hg 106 to 114°), 2 Zn and 2 Se. Through its 6 O, Hg2 shares edges with 2 Zn, and corners with 2 Hg (Hg–O–Hg 106 to 114°), 2 Zn and 4 Se. Through its 6 O, Zn shares edges with 2 Hg and 1 Zn, and corners with 2 Hg, 1 Zn (Zn–O–Zn 126°) and 3 Se. Through its 4 O, Se shares corners with 3 Hg and 3 Zn.", "The formation energy is relative to solid Hg, hcp Zn, H₂ molecules, trigonal Se and O₂ molecules.", "The relaxed crystal is itself among the listed phases, one from the Materials Project, and the Materials Project or the COD lists a sample in its space group.", "No moments survive from a start with parallel spins.", "The band gap is direct, at Γ."]}, "run_times": {"relaxation_and_ground_state": ["The learned potential PET-MAD, first guess at the structure, which DFT may not use (76 atoms): 15 s on 4 vCPUs (AMD EPYC).", "r²SCAN single point, 3 runs (76 atoms): from 14 s (12 k-points, spin-polarised) to 31 s (54 k-points) on 16 vCPUs, summing to 72 s.", "r²SCAN single point (76 atoms, 8 k-points): 34 s on 4 vCPUs (Intel Xeon).", "r²SCAN relaxation, 2 runs (76 atoms, 6 steps): 21 s (8 k-points) and 36 s (12 k-points) on 16 vCPUs.", "r²SCAN single point with band energies, 2 runs (76 atoms, 12 k-points): 21 s (bands at 10 k-points) and 41 s (bands at 39 k-points) on 16 vCPUs (Intel Xeon).", "r²SCAN+SOC single point with band energies (76 atoms, 8 k-points, bands at 10 k-points): 99 s on 16 vCPUs (Intel Xeon).", "Together these used 81 vCPU-minutes."]}}